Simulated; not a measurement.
{"fragment": "cyclo[C(C(CH)(CH2))CCHC(CH2)CHCH]", "formula": "C10H8", "face": "Ru(10-15)", "about": "Part of a network of reactions for the thermal atomic layer deposition of Ru on itself. The slab was cut from the crystal at rev-vdW-DF2's lattice (a = 2.711, c = 4.276 Å), and is 7.2 Å thick, with its lowest 50% of atoms held. It has narrow (0001) terraces, between steps of both close-packed sorts. In rev-vdW-DF2's tests of this slab with Cl, CO and an adatom, a finer k-mesh than the energies' moved an energy of adsorption by up to 0.01 eV (0.6%), a wider cell (where the site was the same) by 0.01 eV (0.6%), and more held layers by 0.13 eV (7.0%), where the percentages are of those energies' mean size.", "method": "Plane-wave PAW DFT. rev-vdW-DF2 made the structures and vibrations, from starts that learned potentials proposed, and r²SCAN+rVV10, optB88-vdW and RPBE are single points on those structures. optB88-vdW is close kin to rev-vdW-DF2, so their agreement shows little, and RPBE has no dispersion, so it binds large fragments too weakly. A star marks what is adsorbed. Each fragment is alone in its cell on a clean face, where a film that grows is crowded and rough. Energies are electronic, with no zero-point energy unless they say so. The slab is Ru100, with its lowest 50 atoms held, in a cell of 1.69 nm² by 22.5 Å, with a dipole correction. Its k-mesh is 2×2 shifted for structures and 2×2 shifted for energies, which are extrapolated from a Gaussian smearing of 0.2 eV. Each energy had a search for lower electronic states. rev-vdW-DF2's also tested for a magnet, and the other methods have spin only where it found one. Free molecules and solids were relaxed in rev-vdW-DF2 too, in cells and meshes of their own, and each method has one cutoff for them and the slab. Atoms count as bonded within 1.22 times the sum of their covalent radii plus 0.1 Å, and hollows of different stacking aren't told apart. Wavenumbers are with the slab held still, so by the reduced mass the stretch of a bond to one of its atoms is too low, by up to about half where that atom is much the lighter.", "search": "The learned potential PET-MAD relaxed 112 starts, which were made by docking it at random sites. It then tried 96 changes to the lowest. Another learned potential relaxed 144 more starts. DFT relaxed 2 of the proposed structures.", "known_errors": ["Against 9 binding energies of H, O and small molecules on Ru, Rh and Ir, derived from measurements, the mean absolute error was 0.33 eV (29% of the mean size) in rev-vdW-DF2, 0.49 (43%) in r²SCAN+rVV10, 0.33 (29%) in optB88-vdW and 0.29 (25%) in RPBE. In rev-vdW-DF2, all of them were too strong. RPBE's error is mostly that of NH₃ and two alkanes, which it binds too weakly or not at all. In rev-vdW-DF2, 7 differences between them of over 0.2 eV (0.61 on average) were 25% off, and 100% had the right sign. So rev-vdW-DF2 missed our pass mark (0.2 eV and 25%, with differences under 50% off and 85% right in sign). Trends between faces are barely tested. No measured case had a halogen, a precursor or a large ligand, or was on Mo or a compound.", "A random 75 early fragments were searched again, about three times as hard and from another seed. In rev-vdW-DF2 that found a state over 0.1 eV lower (3% of a mean formation energy) in 6 of them, by at most 0.8 eV. The larger ones among them had had about 50 to 65 starts on PET-MAD, where later ones have 112."], "first_starts_that_became_something_else_on_PET-MAD": {"cyclo[C(C(CH)(CH2))CCHC(CH2)CHC]* + H*": 3, "cyclo[C(C(CH)(CH2))CCHC(CH2)CCH]* + H*": 3, "cyclo[C(C(CH)(CH2))CCC(CH2)CHCH]* + H*": 3, "[CH2][C]1[CH][CH][C]2[C]([CH2])[CH][C]2[CH]1*": 2, "others": 12}, "formation_energy_eV": {"reaction": "10 CH4(g) → cyclo[C(C(CH)(CH2))CCHC(CH2)CHCH]* + 16 H2(g)", "rev-vdW-DF2": 7.2, "r²SCAN+rVV10": 8.12, "optB88-vdW": 7.51, "RPBE": 11.3, "range": "4.10 eV, 48% of their mean size (0.92 eV without RPBE)", "signs": "agree"}, "in_rev-vdW-DF2": {"bonded": "C to 2 Ru (×2); C to 1 Ru (×7); C to 3 Ru", "bonds_to_the_slab_Å": {"C1–Ru(s)": [2.1, 2.13], "C3–Ru(s)": [2.34], "C4–Ru(s)": [2.19], "C7–Ru(s)": [2.35], "C8–Ru(s)": [2.04, 2.45, 2.51], "C9–Ru(s)": [2.28], "C11–Ru(s)": [2.09], "C12–Ru(s)": [2.36, 2.37], "C15–Ru(s)": [2.44], "C17–Ru(s)": [2.11]}, "own_bonds_Å": {"C1–C3": 1.48, "C3–C4": 1.44, "C3–C7": 1.49, "C7–C8": 1.46, "C8–C9": 1.45, "C9–C11": 1.47, "C11–C12": 1.46, "C11–C15": 1.44, "C7–C17": 1.46, "C15–C17": 1.44}, "bader_charge_e": -1.34, "bader_charges_e": {"C1": -0.34, "C3": -0.07, "C4": -0.16, "C7": -0.1, "C8": -0.26, "C9": -0.12, "C11": -0.1, "C12": -0.23, "C15": -0.11, "C17": -0.13}, "work_function_eV": {"clean": 4.87, "with_it": 4.36}, "d_band_centre_of_the_bonded_atoms_when_clean_eV": -1.44, "largest_move_of_a_slab_atom_Å": 0.15, "wavenumbers_cm-1": "105 147 210 240 279 293 302 316 339 367 380 424 452 491 539 573 591 600 627 638 665 707 731 739 772 798 836 885 890 932 955 961 1016 1060 1099 1128 1176 1206 1248 1270 1280 1304 1357 1381 1395 1415 2879 2881 2915 2979 3047 3058 3060 3081", "poses_and_their_eV_above_it_on_the_structures_mesh": [["C to 2 Ru (×2); C to 1 Ru (×7); C to 3 Ru", 0.0], ["C to 3 Ru; H to 1 Ru (×2); C to 1 Ru (×7); C to 2 Ru (×2)", 0.73]], "structure_Å": "C1 0.00 0.00 0.66; H2 -0.68 0.61 1.28; C3 -0.16 -1.45 0.90; C4 -1.39 -1.97 1.46; H5 -2.08 -1.24 1.89; H6 -1.33 -2.92 2.00; C7 1.03 -2.34 0.87; C8 0.95 -3.75 0.52; C9 2.03 -4.64 0.86; H10 1.78 -5.68 1.10; C11 3.24 -4.15 1.54; C12 4.38 -5.04 1.73; H13 5.11 -4.75 2.49; H14 4.10 -6.11 1.78; C15 3.29 -2.75 1.89; H16 4.07 -2.41 2.57; C17 2.17 -1.88 1.66; H18 2.02 -1.03 2.34; Ru(s) -0.39 0.07 -1.43; Ru(s) 1.60 1.10 -0.13; Ru(s) -1.70 -2.21 -0.70; Ru(s) 0.96 -2.33 -1.48; Ru(s) 2.24 -4.72 -1.41; Ru(s) -0.44 -4.60 -0.71; Ru(s) 4.37 -3.59 -0.13; Ru(s) 5.57 -5.98 -0.10; Ru(s) 3.08 -1.17 -0.11"}, "run_times": ["a search for a fragment's poses with the learned potential PET-MAD (118 atoms): 889 s on 16 vCPUs (AMD EPYC).", "relaxations with a learned potential, and not DFT (118 atoms): 25 s on one shared H100.", "rev-vdW-DF2 relaxation of a slab, 3 runs (100 to 118 atoms): 60 to 606 s each on 16 vCPUs (AMD EPYC, Intel Xeon).", "rev-vdW-DF2 single point on a slab, with a search for lower electronic states, 3 runs (100 to 118 atoms): 82 to 747 s each on 16 vCPUs (AMD EPYC).", "r²SCAN+rVV10 single point on a slab, with a search for lower electronic states, 2 runs (100 to 118 atoms): 312 to 1,179 s each on 16 vCPUs (AMD EPYC, Intel Xeon).", "optB88-vdW single point on a slab, with a search for lower electronic states, 2 runs (100 to 118 atoms): 65 to 166 s each on 16 vCPUs (AMD EPYC, Intel Xeon).", "RPBE single point on a slab, with a search for lower electronic states, 2 runs (100 to 118 atoms): 55 to 79 s each on 16 vCPUs (AMD EPYC, Intel Xeon).", "rev-vdW-DF2 force constants of an adsorbate by finite differences in the DFT code, 3 runs (118 atoms): 1,179 to 3,723 s each on 16 vCPUs (AMD EPYC, Intel Xeon)."]}